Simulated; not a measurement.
{"property": "adsorption energy", "adsorbate": "SiH3(NSi2H6)", "adsorbate_name": "trisilylamine", "adsorbate_formula": "H9NSi3", "surface": "Ru(0001), with a quarter layer of O in hcp hollows (2×2)", "series": ["Adsorption of the monoaminosilanes on Ru(0001), with a quarter layer of O in hcp hollows (2×2), changing the amino group", "Adsorption of SiH3(NSi2H6) on metals with adsorbed O, changing the metal, with its usual cover of O", "Adsorption of SiH3(NSi2H6) on the metals, nitrides and oxides that meet in selective deposition, changing the surface", "Adsorption of SiH3(NSi2H6) on Ru(0001), changing how the surface is ended"], "definition": "The energy of the slab with one adsorbate, less those of the relaxed clean slab and the free adsorbate, so that a negative one means binding. It has no zero-point, thermal or spin–orbit term.", "method": "Plane-wave PAW DFT, with a dipole correction and Gaussian smearing of 0.2 eV, extrapolated to none. r²SCAN+rVV10 relaxed the slabs at a cutoff of 570 eV with a shifted 2×2 mesh, and their energies are single points with a shifted 3×3 mesh. rev-vdW-DF2 and vdW-DF2 each relaxed the lowest structure and its references again, with no search of its own (so a looser form may be lower in it) and with the slab scaled to its own lattice, at 510 eV (570 for vdW-DF2). The free adsorbate is in a box, at Γ with 0.01 eV of smearing, relaxed from a conformer that the learned potential OrbMol chose. The DFT code's cutoffs are the middle of a smooth edge, and its single points have its search for lower electronic states. The slab's runs have no spin.", "slab": "The slab was cut from the bulk crystal, with 4 atomic layers. The lowest 2 are held at the bulk's places. Its cell has 64 Ru and 4 O, and one adsorbate on one side, which is 0.99 per nm².", "search": "The learned potential PET-MAD with D3 and another learned potential proposed poses from 240 starts and 48 further moves. DFT took a few steps in 21 trials, and went on to relax 5. The search was for the whole molecule, and didn't look for its reactions, whose products may lie much lower. Whichever whole structure was lowest was relaxed further, with a tolerance of 0.005 eV/Å, and 1 that then reacted was dropped, with any similar ones. Starts were put in contact, so a barrier may lie between the gas and a structure here.", "known_errors": "This sort of face wasn't checked against measurements. On others r²SCAN+rVV10 mostly bound small adsorbates too strongly, with mean errors of 23% for atoms, radicals and CO on bare metals, 31% for other molecules there and 41% on bare conducting compounds. Against the RPA on its own structures, on Cu, Ru, Mo and TiN, r²SCAN+rVV10 bound molecules more strongly by 0.42 eV on average (44%, in 38 cases), and atoms and radicals by 0.45 eV (12%, in 17). rev-vdW-DF2 did so by 21% and 13%. In 70 random cases, two searches that were at least as thorough as this one differed by over 0.05 eV in five (by up to 1.2 eV, or about 50%), and in a sixth only one of them found a minimum with the molecule whole. So a lower structure is missed in a few per cent or more. In 25 cases, 1.3 to 2 times the area moved the energy by 0.02 eV on average (1%), and 0.19 at most. On ten metallic faces two more held layers moved CO's and O's energies by 0.06 eV on average (2%), and by 0.13 at most.", "adsorption_energy_eV": {"r²SCAN+rVV10": -1.47, "rev-vdW-DF2": -1.24, "vdW-DF2": -0.9}, "agreement": "The 3 functionals agree on the sign. They span 0.57 eV, or 39% of r²SCAN+rVV10's value.", "lower_product_from_another_start": {"about": "So in r²SCAN+rVV10 the whole adsorbate is at best metastable. The barrier to this wasn't calculated and may be high, and other products may lie lower.", "binding": "It is split into H4NSi3 (bonded to the surface's O and Ru) and 5 × H (bonded to the surface's Ru). Within the adsorbate 5 Si–H bonds opened. Within the slab 2 Ru–O bonds opened.", "energy_from_the_same_zero_eV": {"r²SCAN+rVV10": -5.55, "rev-vdW-DF2": -4.99, "vdW-DF2": null}, "why_null": {"vdW-DF2": "It didn't keep this form in that functional. It is split into SiH2 (bonded to the surface's O and Ru), 4 × H (bonded to the surface's Ru) and H3NSi2 (bonded to the surface's O and Ru). Within the adsorbate 4 Si–H and 1 Si–N bonds opened. Within the slab 2 Ru–O bonds opened."}}, "log10_of_the_desorption_rate_per_s": {"about": "Only an estimate, which takes the binding energy for the barrier. Its prefactor of 1e16 per second is assumed, and could be off by two or three powers of ten. Each 0.1 eV of error in the energy is about another, and r²SCAN+rVV10 mostly binds too strongly, so the true rate is probably higher, and may lie outside the range. A reaction may come first.", "150 °C": {"r²SCAN+rVV10": -2, "range_over_the_functionals": [-2, 5]}, "300 °C": {"r²SCAN+rVV10": 3, "range_over_the_functionals": [3, 8]}}, "in_r²SCAN+rVV10": {"geometry": {"about": "A bond here is a distance within 0.4 Å of the sum of two covalent radii, or 0.3 Å with H.", "binding": "2 of its H are each bonded to 1 Ru of the surface.", "bonds_to_the_surface": {"adsorbate H (which had bonds to 1 Si) to surface Ru": {"ang": [1.83, 1.84], "bond_index_ICOBI": [0.18, 0.18]}}, "height_of_its_lowest_Si_over_the_outermost_O_ang": 1.8, "its_most_changed_bonds_free_and_adsorbed_ang": {"Si–H": [[1.484, 1.586], [1.484, 1.586], [1.484, 1.47], [1.484, 1.47]], "Si–N": [[1.733, 1.764], [1.733, 1.729], [1.733, 1.729]]}, "largest_move_in_the_slab_but_for_H_ang": {"O": 0.09}, "shortest_distance_to_its_periodic_images_ang": 5.59}, "parts_of_the_energy_eV": {"straining_the_slab": 0.14, "straining_the_adsorbate": 0.43, "between_its_periodic_images_without_the_slab": 0.0, "joining_the_two_in_those_shapes": -2.04}, "rVV10's_term_within_the_whole_eV": -0.67, "bader_charges_e": {"net_on_the_adsorbate's_atoms": 0.16, "at_its_closest_bonds_before_and_after": {"adsorbate H (which had bonds to 1 Si)": [-0.7, -0.63], "surface Ru": [-0.01, 0.01]}}, "dipole_of_the_free_adsorbate_debye": 0.01, "work_function_clean_and_covered_eV": [5.29, 4.54], "d_band_centre_of_the_clean_site_from_the_fermi_level_eV": {"Ru": -1.64}, "structure": {"about": "In Å, from the slab's nearest atom, with z along the outward normal.", "cell_ang": [[10.788, 0.0, 0.0], [-5.394, 9.343, 0.0], [0.0, 0.0, 28.0]], "adsorbate": ["Si -1.66 -3.91 2.94", "H -0.35 -4.58 2.81", "H -2.69 -4.29 1.81", "H -2.46 -4.48 4.06", "Si -2.89 -1.40 3.90", "N -1.46 -2.23 3.29", "Si -0.10 -1.21 2.94", "H -4.10 -2.12 3.44", "H -2.86 -1.42 5.38", "H -2.88 0.00 3.44", "H -0.29 -0.12 1.81", "H -0.02 -0.24 4.06", "H 1.13 -2.00 2.81"], "nearest_atoms_of_the_slab": ["Ru 0.00 0.00 0.00", "Ru -2.66 -4.61 0.00", "O 2.75 -1.52 1.15", "O 0.03 -6.23 1.15", "O -2.73 -1.50 1.09", "Ru 0.03 -4.56 0.02", "Ru 1.30 -2.36 0.02", "Ru -1.25 -2.35 -0.01", "Ru -2.70 0.14 -0.01", "Ru -4.13 -2.34 -0.01", "Ru -1.41 2.33 0.02", "Ru -5.39 -4.56 0.02", "O 0.01 3.15 1.17", "Ru 1.44 2.32 0.04", "Ru -1.41 -7.03 0.02", "Ru 2.72 0.12 0.02"]}}, "as_the_other_functionals_relaxed_it": {"rev-vdW-DF2": {"lattice_longer_by_percent": 0.5, "bond_from_its_H_to_Ru_ang": 1.86}, "vdW-DF2": {"lattice_longer_by_percent": 3.6, "binding": "1 of its H is bonded to 1 Ru of the surface.", "bond_from_its_H_to_Ru_ang": 1.87}}, "orbital_levels_from_the_vacuum_eV": {"about": "An empty level within 1.2 eV of the vacuum is left out.", "r²SCAN+rVV10": {"free_adsorbate": {"highest_filled": -6.68}}}, "runs_below": "They are those on the slab with its adsorbate, and any that ran out of memory. The references' had like inputs, and are left out with their warnings. The first steps were stopped after six on purpose, which the DFT code can call a failure.", "run_times": ["relaxations with a learned potential, and not DFT (81 atoms): 40 s on one shared H100.", "search for poses with the learned potential PET-MAD-S 1.6.0 and D3 (81 atoms): 1,027 s on 16 vCPUs (Intel Xeon).", "r²SCAN+rVV10 first steps from several poses in the DFT code, 6 runs (81 atoms): 465 to 2,250 s each on 8 vCPUs (AMD EPYC, Intel Xeon).", "r²SCAN+rVV10 relaxation, 7 runs (81 atoms): 86 to 836 s each on 8 vCPUs (AMD EPYC, Intel Xeon).", "r²SCAN+rVV10 single point, 3 runs (81 atoms): 312 to 1,014 s each on 8 vCPUs (AMD EPYC, Intel Xeon).", "rev-vdW-DF2 relaxation, 2 runs (81 atoms): 132 to 141 s each on 8 vCPUs (AMD EPYC).", "rev-vdW-DF2 single point, 2 runs (81 atoms): 90 to 98 s each on 8 vCPUs (AMD EPYC).", "vdW-DF2 relaxation, 2 runs (81 atoms): 446 to 780 s each on 8 vCPUs (AMD EPYC, Intel Xeon).", "vdW-DF2 single point, 2 runs (81 atoms): 92 to 101 s each on 8 vCPUs (AMD EPYC)."]}